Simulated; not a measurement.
{"formula": "C4H3KN2O4", "space_group": "C2/c", "property": "surface energy and band edges", "of": {"face": "(0 0 1)", "termination": "O, with K at 0.14 Å beneath it as cut"}, "method": {"name": "r²SCAN+rVV10 on a slab, with HSE06 for the band edges that are marked so", "program": "dft", "known_error": "In our tests on ten faces, ionisation energies were on average 0.4 eV off in HSE06 and 0.8 in r²SCAN, and up to 1.1 and 1.7 too low (MgO), and seven faces' affinities 0.3 and 0.4 eV off on average, and up to 0.9 and 1.2; the surface energy is untested."}, "notes": ["The cut breaks 10.6 K–O (2.67 to 3.28 Å) bonds per nm², for the two new faces together.", "The slab is bare and stoichiometric. A learned potential (PET-OMat) chose its cut and starting positions, from which r²SCAN+rVV10 relaxed it, with its middle held. A reconstruction may have been missed.", "The remaining notes are on the crystal's structure and ground state.", "The gap in r²SCAN+rVV10 is typically 20 to 30% too narrow, by our tests."], "structure": {"cell": {"a": 8.48, "b": 13.359, "c": 11.119, "beta": 99.58}, "sites": [["K", "8f", 0.1378, 0.0931, 0.4389], ["C", "8f", 0.1326, 0.2795, 0.8717], ["C", "8f", 0.1698, 0.1747, 0.8637], ["C", "8f", 0.1891, 0.3494, 0.1964], ["C", "8f", 0.2175, 0.3648, 0.8424], ["O", "8f", 0.0912, 0.1084, 0.904], ["O", "8f", 0.1101, 0.2686, 0.5484], ["O", "8f", 0.1299, 0.4469, 0.872], ["O", "8f", 0.1593, 0.1211, 0.1985], ["N", "8f", 0.0008, 0.3174, 0.9154], ["N", "8f", -0.0062, 0.4146, 0.9156], ["H", "8f", 0.0843, 0.3057, 0.1567], ["H", "8f", 0.163, 0.4291, 0.1887], ["H", "8f", 0.2162, 0.3275, 0.2924]], "relaxed_in": "r²SCAN+rVV10", "starting_structure": "a measured one from the Crystallography Open Database", "slab": {"atoms": 112, "thickness_A": 21.9, "surface_cell": {"a": 7.91, "b": 7.91, "gamma": 115.2}}}, "values": {"surface_energy_J_per_m2": 0.24, "ionisation_energy_eV": 5.82, "electron_affinity_eV": 2.6, "ionisation_energy_hse06_eV": 6.28, "electron_affinity_hse06_eV": 2.19, "gap_at_face_eV": 3.22, "tensile_surface_stress_averaged_over_directions_N_per_m": 0.1, "outer_atoms_move_out_from_slab_middle_A": {"O": -0.02}}, "ground_state": {"method": "r²SCAN+rVV10", "program": "dft", "energy_above_hull_meV_per_atom": 446, "magnetic_order": "none"}, "notes_on_the_results": {"notes": ["Another cut of this face gives 0.16 J/m²."]}, "run_times": {"this_property": ["The learned potential PET-OMat, first guess at the structure, which DFT may not use (56 atoms): 38 s on 4 vCPUs (AMD EPYC).", "The learned potential PET-OMat, screening and relaxations of candidate slabs, 4 runs: from 6.0 min (at most 128 atoms, 1 face) to 15 min (at most 200 atoms, 6 faces) on 16 vCPUs, summing to 44 min.", "r²SCAN+rVV10 single point, 20 runs: from 14 s (56 atoms, 3×3×3 k-mesh) to 58 min (280 atoms, 4 k-points, cell with vacuum) on 16 vCPUs, summing to 2.2 h.", "r²SCAN+rVV10 single point (280 atoms, 25 k-points, cell with vacuum): 68 min on 32 vCPUs (AMD EPYC).", "r²SCAN+rVV10 relaxation in a fixed cell, unconverged (168 atoms, 4 k-points, cell with vacuum, 50 steps): 2.1 h on 16 vCPUs (AMD EPYC).", "r²SCAN+rVV10 relaxation in a fixed cell, 10 runs (cell with vacuum): from 5.0 min (56 atoms, 9 k-points, 18 steps) to 1.8 h (280 atoms, 4 k-points, 9 steps) on 16 vCPUs, summing to 3.7 h.", "r²SCAN+rVV10 single point with band energies (280 atoms, 4 k-points, bands at 12 k-points, cell with vacuum): 30 min on 32 vCPUs (AMD EPYC).", "r²SCAN+rVV10 single point with band energies, 6 runs: from 15 s (56 atoms, 12 k-points, bands at 1 k-point) to 8.5 min (168 atoms, 6 k-points, bands at 17 k-points, cell with vacuum) on 16 vCPUs, summing to 21 min.", "HSE06 single point with band energies (56 atoms, 12 k-points, bands at 2 k-points): 5.5 min on 16 vCPUs (AMD EPYC).", "HSE06 single point (168 atoms, 2 k-points, cell with vacuum): 17 min on 32 vCPUs (AMD EPYC).", "HSE06 single point, 4 runs (4 k-points, cell with vacuum): from 4.3 min (56 atoms) to 40 min (112 atoms) on 16 vCPUs (AMD EPYC), summing to 84 min.", "Together these used 232 vCPU-hours.", "These runs were for 5 cuts of its faces together."]}}